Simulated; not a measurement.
{"formula": "NH4In(HPO3)2", "space_group": "P6_3mc", "property": "surface energy and band edges", "of": {"face": "(1 0 -1 0)", "termination": "half a plane of H2P2, with O at 0.11 Å beneath it as cut"}, "method": {"name": "r²SCAN+rVV10 on a slab, with HSE06 for the band edges that are marked so", "program": "dft", "known_error": "In our tests on ten faces, ionisation energies were on average 0.4 eV off in HSE06 and 0.8 in r²SCAN, and up to 1.1 and 1.7 too low (MgO), and seven faces' affinities 0.3 and 0.4 eV off on average, and up to 0.9 and 1.2; the surface energy is untested."}, "notes": ["The band edges are the crystal's own, and leave out the face's states in the gap.", "Layers, chains or molecules can stay where the learned potential left them, with forces under the limit, so the outer atoms' moves are unsure.", "The cut leaves half of one plane on each side, and a face that ends in a whole plane can have very different values.", "The slab is bare and stoichiometric. A learned potential (PET-OMat) chose its cut and starting positions, from which r²SCAN+rVV10 relaxed it, with its middle held. A reconstruction may have been missed.", "The remaining notes are on the crystal's structure and ground state.", "The gap in r²SCAN+rVV10 is typically 20 to 30% too narrow, by our tests."], "caution": "Some of these results are doubtful; see the notes after them.", "values": {"surface_energy_J_per_m2": null, "ionisation_energy_eV": 6.62, "electron_affinity_eV": 1.68, "ionisation_energy_hse06_eV": 7.41, "electron_affinity_hse06_eV": 1.28, "gap_at_face_eV": 2.11, "filled_surface_states_above_valence_top_eV": 0.95, "empty_surface_states_below_conduction_bottom_eV": 1.89, "tensile_surface_stress_averaged_over_directions_N_per_m": 0.6, "outer_atoms_move_out_from_slab_middle_A": {"H": -0.66, "P": 0.22}}, "structure": {"cell": {"a": 5.456, "c": 13.004}, "sites": [["N", "2b", "1/3", "2/3", 0], ["H", "2a", 0, 0, 0.2439], ["H", "2b", "1/3", "2/3", 0.4384], ["H", "2b", "1/3", "2/3", 0.9214], ["H", "6c", 0.4354, 0.5646, 0.0266], ["In", "2b", "1/3", "2/3", 0.7013], ["P", "2a", 0, 0, 0.1364], ["P", "2b", "1/3", "2/3", 0.3307], ["O", "6c", 0.1542, 0.8458, 0.5996], ["O", "6c", 0.4886, 0.5114, 0.2998]], "relaxed_in": "r²SCAN+rVV10", "starting_structure": "a measured one from the Crystallography Open Database", "slab": {"atoms": 160, "thickness_A": 23.6, "surface_cell": {"a": 5.46, "b": 13.0, "gamma": 90.0}}}, "ground_state": {"method": "r²SCAN+rVV10", "program": "dft", "energy_above_hull_meV_per_atom": 12, "magnetic_order": "none"}, "notes_on_the_results": {"notes": ["Relaxed in a learned potential, the crystal would itself distort in this face's cell. That may have lowered the surface energy by up to 0.11 J/m², so it isn't given as a value. The slab's free planes may have distorted too, so its other values are less sure.", "Relaxing forms new H–O bonds of 0.96 Å.", "It moves H atoms by up to 1.6 Å, so the values are of a face that has rearranged, and may no longer end as it was cut.", "The face's states suggest that broken P–O bonds are left dangling, and a face that rebonds can have a far lower energy and other band edges.", "The cut breaks 2.8 H–P (1.40 Å), 2.8 In–O (2.11 Å) and 2.8 P–O (1.53 Å) bonds per nm², besides 8.5 H···O (2.20 to 2.31 Å) hydrogen bonds, for the two new faces together.", "Another cut of this face, which the learned potential puts about as low or lower, wasn't calculated to the end or failed a check."]}, "run_times": {"this_property": ["The learned potential PET-OMat, first guess at the structure, which DFT may not use (32 atoms): 9 s on 4 vCPUs (Intel Xeon).", "The learned potential PET-OMat, screening and relaxations of candidate slabs, 8 runs: from 5.1 min (at most 128 atoms, 1 face) to 28 min (at most 200 atoms, 5 faces) on 16 vCPUs (AMD EPYC), summing to 1.8 h.", "r²SCAN+rVV10 single point, 22 runs: from 14 s (96 atoms, 3 k-points, cell with vacuum) to 7.4 min (192 atoms, 30 k-points, cell with vacuum) on 16 vCPUs (AMD EPYC), summing to 47 min.", "r²SCAN+rVV10 single point, 6 runs (32 atoms): from 12 s (54 k-points) to 44 s (64 k-points) on 4 vCPUs, summing to 3.0 min.", "r²SCAN+rVV10 relaxation in a fixed cell, 6 runs (cell with vacuum): from 42 s (96 atoms, 6 k-points, 8 steps) to 2.4 min (192 atoms, 4 k-points, 11 steps) on 16 vCPUs (AMD EPYC), summing to 8.7 min.", "r²SCAN+rVV10 single point with band energies, 3 runs (cell with vacuum): from 2.1 min (160 atoms, 8 k-points, bands at 18 k-points) to 2.7 min (192 atoms, 6 k-points, bands at 12 k-points) on 16 vCPUs (AMD EPYC), summing to 7.2 min.", "r²SCAN+rVV10 single point with band energies (32 atoms, 32 k-points, bands at 1 k-point): 13 s on 4 vCPUs (AMD EPYC).", "HSE06 single point (32 atoms, 32 k-points): 26 s on 16 vCPUs (AMD EPYC).", "HSE06 single point, 2 runs (96 atoms, 3 k-points, cell with vacuum): 76 to 89 s each on 16 vCPUs (AMD EPYC).", "Together these used 47 vCPU-hours.", "These runs were for 8 cuts of its faces together."]}}